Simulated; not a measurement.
{"film": "amorphous InGaZnO₄", "defect": "one added H", "method": "Plane-wave PAW DFT in VASP 6.6.1, with the potentials In_d, Ga_d_GW, Zn, O and H, at 450 eV, in a periodic amorphous cell of about 72 metal atoms, made self-consistent at the one k-point (¼, ¼, ¼). Each run begins with a rough one in PBEsol, which in a charged cell gives a BRMIX warning, as it starts from neutral atoms. Every run is a single point at a structure that r²SCAN relaxed in our DFT code, in a cell that a learned potential had quenched. A defect's structure is a minimum from a search about one site. It needn't be the lowest there, nor its charge the stable one. The cell has one defect for about 100 O, and a uniform background cancels any charge. Its O are matched to the perfect film's by the least movement, which also names any vacant site, and a distance from the defect is from the nearest of that site and its H. r²SCAN and LAK are meta-GGAs, and HSE06 is a screened hybrid. A quadrupole coupling, as NMR sees it, is C_Q = eQV_zz/h, where V_zz is the largest principal value in size of the electric field gradient at the nucleus, with the atoms at rest and no spin. η is that tensor's asymmetry, from 0 to 1, and near 1 the sign of C_Q means little. Q is 2.85783 for ²H, −25.58 for ¹⁷O, 772 for ¹¹⁵In, 107 for ⁷¹Ga and 122 for ⁶⁷Zn, in mb (Pyykkö, Mol. Phys. 116, 1328, 2018), the last good to 8%. The cores are frozen, so their polarisation is left out. The atoms described are any H, any hydroxyl's O, the nearest metal to any H on metal and, where electrons are trapped, the nearby metal or pair of metals whose spheres gain most s electrons in r²SCAN. Beside an H, those must also match the metals that hold the electrons in our DFT code. If that leaves no O or no metal, the most changed one is added, which is that within 4 Å whose 1s level the defect moves most, up or down. In, Ga and Zn count as bonded to O within 2.65, 2.35 and 2.5 Å, and to H within 2.45, 2.2 and 2.25, and H to O within 1.3.", "film's_making": "The film is modelled by 8 cubic, periodic and stoichiometric cells of 168 atoms, with no surface and no hydrogen of their own. A learned potential cooled each from a melt, at 10 K/ps from 1,900 to 700 K, at no pressure. r²SCAN relaxed the cells to zero pressure, though a cube keeps a shear stress of about 1 GPa, and aged them: it put a vacancy (neutral, and +2) or a proton at each O, or a hydride beside each metal atom, relaxed, undid that and relaxed again, and kept any form that was over 0.04 eV lower with no O–O or metal–metal bond. A wider search can still find lower ones. A sputtered or ALD film isn't made so, and its structure may differ.", "known_errors": "Against PySCF's r²SCAN with all electrons in 11 small molecules, the gradients at In, Ga and Zn were on average 10 to 12% too small with the usual potentials, and 2 to 4% with semicore ones, which free the next s and p shells. With either they were about 4% too small at O, and 3% too large at H. In four cells of amorphous InGaZnO₄, semicore potentials raised In's by 10%, Ga's by 9% and Zn's by 4%. No value here is corrected for that. In five defects' cells with the usual potentials, a cutoff of 600 eV or four k-points moved an element's in r²SCAN by under 1% on average. No larger cell was tried, and no second code has repeated a film.", "lab_check": "Against seven measured couplings of Zn, Ga and O in crystalline oxides and hydroxides, r²SCAN's median miss was 20%, which misses our bar of 15%, LAK's 20% and HSE06's 18%. r²SCAN's were 20 to 26% too small at three Ga, 43% at the one Zn, and up to 17% too large at three O. With semicore potentials, which we tried afterwards, its median miss was 18%. We found none at In or H, or in a film.", "series": "Quadrupole couplings: added H atoms in amorphous InGaZnO₄", "cell": {"name": "cell 5, site 102", "atoms_with_no_defect": "In24 Ga24 Zn24 O96", "side_Å": 12.84, "film's_density_g/cm³": 5.84}, "charge": "+1", "hydrogen_is": "a hydroxyl", "atoms_within_4_Å_of_the_defect_or_described_below,_by_their_numbers_in_this_cell,_xyz_in_Å": "H 168: 0.00 0.00 0.00; O 142: 0.97 0.02 0.23; O 101: -1.63 -0.52 -0.28; Ga 36: 1.65 -1.61 -0.41; O 98: -0.24 1.77 -1.81; In 10: 1.18 0.93 2.11; Ga 38: -2.00 -0.74 1.48; O 95: -0.95 0.49 2.40; O 110: 0.92 -0.95 -2.27; Zn 68: -2.01 0.90 -1.55; Ga 33: 1.17 0.89 -2.55; In 0: -1.14 -2.05 -1.78; O 117: 0.37 -2.97 -0.52; Zn 52: 0.31 3.03 -0.47; O 111: -1.21 -2.46 1.80; O 91: 1.75 2.66 0.89; O 102: -1.29 3.10 0.67; O 90: 2.29 -2.24 1.33; O 160: -2.04 -0.58 -3.03; O 144: 1.14 -0.80 3.44; Zn 50: 3.26 1.89 -0.19; O 167: 2.91 1.21 -2.08; O 139: 3.42 -1.51 -0.99; Ga 44: -1.67 2.49 2.53", "nuclei": [{"nucleus": "²H of atom 168", "is": "a hydroxyl's H", "neighbours_(and_how_many_O_each_metal_has)": "nearest O at 0.995 and 1.73 Å; its O has Ga at 1.87 Å (5 O), In at 2.10 Å (6 O)", "C_Q_MHz": {"r²SCAN": 0.203, "LAK": 0.201, "HSE06": 0.204}, "η": {"r²SCAN": 0.12, "LAK": 0.12, "HSE06": 0.12}}, {"nucleus": "¹⁷O of atom 142", "is": "a hydroxyl's O", "neighbours_(and_how_many_O_each_metal_has)": "Ga at 1.87 Å (5 O), In at 2.10 Å (6 O); H at 0.995 Å", "from_the_defect_Å": 1.0, "in_the_perfect_film": "Ga at 1.82 Å (5 O), In at 2.03 Å (6 O), Zn at 2.25 Å (5 O)", "moved_from_there_Å": 0.58, "in_the_perfect_film_in_r²SCAN": {"C_Q_MHz": 4.14, "η": 0.78}, "C_Q_MHz": {"r²SCAN": 5.99, "LAK": 5.9, "HSE06": 6.13}, "η": {"r²SCAN": 0.66, "LAK": 0.78, "HSE06": 0.61}}, {"nucleus": "⁶⁷Zn of atom 50", "is": "the most changed metal within 4 Å", "neighbours": "O at 1.89, 1.95, 2.01 and 2.04 Å; nearest metal In at 2.99 Å", "from_the_defect_Å": 3.77, "in_the_perfect_film": "O at 1.93, 2.02, 2.04, 2.06 and 2.25 Å; nearest metal In at 3.06 Å", "moved_from_there_Å": 0.19, "in_the_perfect_film_in_r²SCAN": {"C_Q_MHz": -13.2, "η": 0.44}, "C_Q_MHz": {"r²SCAN": -21.4, "LAK": -21.6, "HSE06": -22.2}, "η": {"r²SCAN": 0.41, "LAK": 0.42, "HSE06": 0.37}}], "other_atoms_within_4_Å": {"columns": "the atom (and its neighbours), its distance from the defect in Å, C_Q in MHz in the perfect film in r²SCAN, the same here in r²SCAN, LAK and HSE06, and η here in r²SCAN", "rows": ["O 101 (InGaZn) 1.73 5.50 3.98 -3.71 4.16 0.99", "Ga 36 (5 O) 2.34 -18.1 -11.5 -11.9 -12.2 0.51", "O 98 (GaZn2) 2.54 5.23 5.26 4.94 5.40 0.31", "In 10 (6 O) 2.59 -206 173 171 180 0.45", "Ga 38 (4 O) 2.59 21.7 20.2 20.3 21.0 0.84", "O 95 (InGa3) 2.63 -2.92 -3.01 -2.88 -3.10 0.96", "O 110 (InGa3) 2.63 2.58 2.60 2.50 2.68 0.62", "Zn 68 (4 O) 2.69 24.2 21.0 21.3 21.4 0.96", "Ga 33 (4 O) 2.94 -19.2 -16.3 -16.3 -17.1 0.28", "In 0 (6 O) 2.94 151 -150 -148 -158 0.75", "O 117 (In2Ga) 3.03 4.38 4.18 4.02 4.26 0.42", "Zn 52 (4 O) 3.08 22.3 20.1 20.5 20.4 0.36", "O 111 (In2Ga) 3.28 6.13 6.16 5.84 6.35 0.24", "O 91 (InGaZn2) 3.31 -2.50 -2.29 -2.22 -2.35 0.79", "O 102 (In2GaZn) 3.42 1.72 2.04 1.89 2.18 0.83", "O 90 (In3Ga) 3.47 1.83 -1.68 -1.61 -1.75 0.83", "O 160 (In2Zn2) 3.70 -3.28 -3.21 -3.05 -3.38 0.68", "O 144 (In2Ga, was In2Ga2) 3.72 3.21 3.49 3.26 3.65 0.49", "O 167 (InGaZn2) 3.78 -2.99 -2.81 -2.64 -2.98 0.78", "O 139 (In2GaZn) 3.86 -1.72 -2.41 -2.35 -2.45 0.56", "Ga 44 (6 O) 3.92 -8.8 -6.9 -6.9 -7.1 0.89"]}, "run_times": ["r²SCAN ground state, with core levels and field gradients, in VASP, 2 runs (168 to 169 atoms): 502 to 836 s each on 16 vCPUs (AMD EPYC).", "LAK ground state, with core levels and field gradients, in VASP (169 atoms): 1,038 s on 16 vCPUs (AMD EPYC).", "HSE06 ground state, with core levels and field gradients, in VASP (169 atoms): 3,180 s on 16 vCPUs (AMD EPYC)."]}